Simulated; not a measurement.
{"formula": "Ni7Pt4Ge", "space_group": "Cm", "property": "relaxed structure and formation energy", "method": {"name": "r²SCAN", "program": "dft", "known_error": "On magnetic metals in our tests, it missed measured formation enthalpies by 0.08 eV per atom and volumes by 2% on average. Its competing phases and elements may have used any of our builds. Put on one zero, their energies agreed within 0.13 meV per atom in nine of ten, but about one magnetic run in fifty ended in another state."}, "notes": ["A learned potential took the relaxation's first steps, and DFT finished it. No distortion of lower symmetry was looked for, except any that an order of spins or orbitals brings, so the crystal may be unstable against one.", "The values with spin–orbit coupling rest on a further run, with no atom moved and the spins started along c. All the others leave it out.", "The hull is built from a list of measured and predicted phases of these elements, in the same method. Most of those were relaxed by a learned potential and then loosely by DFT, which in a few left the potential's cell as it was.", "In our tests the cohesive energies of 22 transition metals missed by 0.4 eV per atom on average, and a compound carries its elements' errors in proportion.", "The states at the Fermi level are averaged over about 0.1 eV.", "A label such as Ni1 counts that element's sites, in the structure's order.", "The formation energy is relative to ferromagnetic fcc Ni, fcc Pt and diamond Ge.", "Our list of phases has no other structure of this formula, so none was compared.", "r²SCAN can give a metal moments that are too large, or that the real one lacks, and can choose the wrong order."], "structure": {"cell": {"a": 13.289, "b": 2.702, "c": 8.918, "beta": 109.3}, "sites": [["Ni", "2a", 0, 0, 0], ["Ni", "2a", 0.0527, 0, 0.7545], ["Ni", "2a", 0.2697, 0, 0.2466], ["Ni", "2a", 0.336, 0, 0.9894], ["Ni", "2a", 0.4556, 0, 0.5075], ["Ni", "2a", 0.6111, 0, 0.2487], ["Ni", "2a", 0.7321, 0, 0.757], ["Pt", "2a", 0.1154, 0, 0.5115], ["Pt", "2a", 0.6701, 0, 0.9981], ["Pt", "2a", 0.7928, 0, 0.5046], ["Pt", "2a", 0.9381, 0, 0.2419], ["Ge", "2a", 0.3996, 0, 0.7635]], "relaxed_in": "r²SCAN", "before_relaxation": {"source": "a calculated one from the Alexandria database", "space_group": "Cm", "cell": {"a": 13.383, "b": 2.73, "c": 8.994, "beta": 109.4}, "sites": [["Ni", "2a", 0, 0, 0], ["Ni", "2a", 0.0536, 0, 0.7536], ["Ni", "2a", 0.2726, 0, 0.2478], ["Ni", "2a", 0.336, 0, 0.9926], ["Ni", "2a", 0.4561, 0, 0.5067], ["Ni", "2a", 0.6118, 0, 0.2496], ["Ni", "2a", 0.7314, 0, 0.7588], ["Pt", "2a", 0.1169, 0, 0.5101], ["Pt", "2a", 0.6688, 0, 0.9993], ["Pt", "2a", 0.7939, 0, 0.5078], ["Pt", "2a", 0.9391, 0, 0.2434], ["Ge", "2a", 0.3995, 0, 0.7657]]}}, "values": {"formation_energy_eV_per_atom": -0.093, "energy_above_hull_meV_per_atom": 77, "cohesive_energy_eV_per_atom": 5.02, "band_gap_eV": 0.0, "states_at_fermi_level_per_eV_per_atom": 0.78, "unenhanced_sommerfeld_coefficient_mJ_per_K2_per_mol_of_atoms": 1.85, "density_g_per_cm3": 13.89, "volume_Å3_per_atom": 12.59, "magnetic_order": "ferromagnetic", "kind_of_order_is_decided_in_this_method": true, "net_moment_μB_per_formula_unit": 5.75, "formation_energy_with_spin_orbit_eV_per_atom": -0.088, "band_gap_with_spin_orbit_eV": 0.0, "states_at_fermi_level_with_spin_orbit_per_eV_per_atom": 0.83, "dimensions_of_bonding": 3, "is_polar": true, "nearest_neighbours_Å": {"Ni–Ge": 2.43, "Ni–Ni": 2.48, "Ni–Pt": 2.51}, "neighbours": {"Ni1 and Ni2": "2 Ge at 2.47 to 2.49 Å, 7 Ni at 2.51 to 2.73 Å and 3 Pt at 2.55 to 2.64 Å [cuboctahedron]", "Ni3": "6 Ni at 2.51 to 2.78 Å and 6 Pt (2 at 2.56, 2 at 2.60 and 2 at 2.63 Å) [anticuboctahedron]", "Ni4": "1 Ge at 2.43 Å, 7 Ni at 2.48 to 2.72 Å and 4 Pt (2 at 2.59 and 2 at 2.61 Å) [cuboctahedron]", "Ni5": "6 Pt (2 at 2.51, 2 at 2.54 and 2 at 2.67 Å), 5 Ni (2 at 2.54, 2 at 2.70 and 1 at 2.78 Å) and 1 Ge at 2.63 Å [anticuboctahedron]", "Ni6": "6 Ni (2 at 2.51, 2 at 2.60 and 2 at 2.70 Å) and 6 Pt at 2.60 to 2.72 Å [anticuboctahedron]", "Ni7": "6 Ni (2 at 2.48, 2 at 2.70 and 2 at 2.73 Å), 4 Pt (1 at 2.54, 2 at 2.60 and 1 at 2.63 Å) and 2 Ge at 2.59 Å [cuboctahedron]", "Pt1": "7 Ni at 2.51 to 2.69 Å and 5 Pt (2 at 2.70, 2 at 2.74 and 1 at 2.76 Å) [anticuboctahedron]", "Pt2": "10 Ni at 2.54 to 2.64 Å and 2 Pt at 2.70 Å [cuboctahedron]", "Pt3": "6 Ni at 2.54 to 2.72 Å, 2 Ge at 2.65 Å and 4 Pt (2 at 2.70 and 2 at 2.74 Å) [anticuboctahedron]", "Pt4": "9 Ni at 2.55 to 2.67 Å and 3 Pt (2 at 2.70 and 1 at 2.76 Å) [anticuboctahedron]", "Ge": "8 Ni at 2.43 to 2.63 Å, 2 Pt at 2.65 Å and 2 Ge at 2.70 Å [cuboctahedron]"}, "lowest_mixture_of_other_formulas": [{"formula": "Ni3Pt", "space_group": "Pm-3m", "share_of_atoms": 0.75, "formation_energy_eV_per_atom": -0.09, "structure_is_from": "the Materials Project"}, {"formula": "Pt2Ge", "space_group": "I4/mmm", "share_of_atoms": 0.188, "formation_energy_eV_per_atom": -0.428, "structure_is_by_analogy": true}, {"formula": "NiPtGe", "space_group": "P4/nmm", "share_of_atoms": 0.062, "formation_energy_eV_per_atom": -0.371, "structure_is_by_analogy": true}], "energy_above_that_mixture_meV_per_atom": 77}, "run_times": {"relaxation_and_ground_state": ["The learned potential PET-OMat, first guess at the structure, which DFT may not use (12 atoms): 13 s on 4 vCPUs (AMD EPYC).", "r²SCAN single point, 2 runs (12 atoms): 55 s (240 k-points, light settings) and 57 s (60 k-points, spin-polarised) on 4 vCPUs (Intel Xeon).", "r²SCAN single point, 49 runs (spin-polarised): from 15 s (12 atoms, 240 k-points, light settings) to 3.5 min (24 atoms, 135 k-points, light settings) on 16 vCPUs, summing to 48 min.", "r²SCAN relaxation, 2 runs (spin-polarised, 5 steps): 76 s (12 atoms, 240 k-points) and 3.6 min (24 atoms, 120 k-points) on 16 vCPUs (Intel Xeon).", "r²SCAN single point, with its SCF unconverged (24 atoms, 162 k-points, spin-polarised, light settings): 5.6 min on 16 vCPUs (AMD EPYC).", "r²SCAN single point (24 atoms, 162 k-points, spin-polarised, light settings): 29 min on 32 vCPUs (Intel Xeon).", "r²SCAN single point with band energies, 2 runs (12 atoms, 600 k-points, spin-polarised): 2.7 min (bands at 223 k-points) and 4.4 min (bands at 224 k-points) on 16 vCPUs (Intel Xeon).", "r²SCAN single point with density of states (12 atoms, 144 k-points, 1,152-point k-mesh for the density of states, spin-polarised): 2.0 min on 16 vCPUs (Intel Xeon).", "r²SCAN+SOC single point with density of states (12 atoms, 144 k-points, 1,152-point k-mesh for the density of states): 8.0 min on 16 vCPUs (Intel Xeon).", "Together these used 36 vCPU-hours."]}}